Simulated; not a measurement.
{"formula": "Sr3Rh2Cu", "space_group": "R-3c", "property": "plasma frequency and Fermi velocity", "method": {"name": "r²SCAN", "program": "The DFT code and BoltzTraP2 26.3.1", "known_error": "In our tests on 28 metals, its plasma frequencies missed the measured ones by 13% in the median and were mostly too high, most of all in the magnets Fe and FeSn, at 1.7 and 2.6 times the measured."}, "notes": ["BoltzTraP2 interpolated the bands from 1572 irreducible k-points. The sums over the Fermi surface are at 300 K, without spin–orbit coupling. The plasma frequency is Drude's, unscreened. All electrons are taken to have one mean free path λ, which isn't calculated. Correlations that make electrons heavier are left out."], "values": {"plasma_frequency_eV": 3.55, "rms_fermi_velocity_1e5_m_per_s": 4.84, "resistivity_times_mean_free_path_1e-16_ohm_m2": 21.7, "lowest_plasma_frequency_eV": 1.71, "highest_plasma_frequency_eV": 5.66, "resistivity_times_mean_free_path_along_best_axis_1e-16_ohm_m2": 9.13, "resistivity_times_mean_free_path_along_worst_axis_1e-16_ohm_m2": 69.0}, "structure": {"cell": {"a": 8.646, "c": 14.92}, "sites": [["Sr", "18e", 0.3266, 0, 0.25], ["Rh", "12c", 0, 0, 0.1638], ["Cu", "6b", 0, 0, 0]], "relaxed_in": "r²SCAN", "starting_structure": "a calculated one from the Alexandria database"}, "ground_state": {"method": "r²SCAN", "program": "dft", "energy_above_hull_meV_per_atom": 52, "magnetic_order": "none"}, "notes_on_the_results": {"notes": ["The plasma frequency is 1.71 eV in the ab plane and 5.66 along c, with a root mean square of 3.55. On their own k-mesh, these sums have 0.55 states per eV and atom at the Fermi level.", "The resistivity times λ is 69.0 × 10⁻¹⁶ Ω m² in the ab plane and 9.13 along c, with a harmonic mean of 21.7."]}, "run_times": {"this_property": ["r²SCAN single point with band energies, 10 runs (12 atoms, 175 k-points): from 12 s (bands at 44 k-points) to 52 s (bands at 320 k-points) on 16 vCPUs, summing to 5.4 min.", "BoltzTraP2, band interpolation and Boltzmann transport, 5 runs (12 atoms): from 2 s (6 bands, 44 irreducible k-points) to 13 s (7 bands, 1,572 irreducible k-points) on 4 vCPUs (AMD EPYC), summing to 23 s.", "Together these used 88 vCPU-minutes."]}}